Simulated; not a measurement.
{"molecule": "BF3(NH3)", "what": "The cross section and rate for the ionisation of amminetrifluoroboron by electrons, with its polarisability, in the gas", "formula": "H3BF3N", "ligands": {"NH3": "ammine"}, "about": "Each species is calculated as one molecule in vacuum, in its lowest form found. Molecules are chosen to fill series, and some have never been made.", "series": ["The ions of MF3(NH3), in the gas", "The ions of B(NH3)X3, in the gas", "The ions of BF3L (L neutral), in the gas", "The ions of BFₙ(NH3), in the gas"], "method": {"structure": "The lowest form found of the neutral, a singlet, from starts that the learned potential OrbMol-v2 proposed. It was relaxed in ωB97X-D3(BJ), in PySCF.", "cross_section": "The binary-encounter-Bethe (BEB) model of Kim and Rudd (Phys. Rev. A 50, 3954), a formula with no fitted constant, on the binding and kinetic energies of Hartree–Fock orbitals from PySCF 2.15.1. Those are in def2-TZVP. The level with the largest share (70%) of the orbital that ωB97X-D3(BJ)'s ion lacks is moved to ωB97M-V's vertical ionisation energy, as is any that lies above that, and the others keep Hartree–Fock's energies, which are often too deep. The rates depend strongly on those levels, so they're rougher than the peak. It's the total over all the ions that a collision gives, but leaves out excitation followed by autoionisation. Orbitals of like energies are listed together.", "on_G₀W₀'s_levels": "The same sum, on ωB97X-D3(BJ)'s orbitals in that basis, with their binding energies from PySCF's G₀W₀ (density-fitted, by analytic continuation), and with no level moved. Each estimates a band of the photoelectron spectrum, without spin–orbit coupling, though beyond about 20 eV a real band often breaks up into satellites. Levels that DFT puts deeper than 40 eV only keep DFT's energies, and are marked so. A level's make-up is Löwdin's, in the free atoms' orbitals.", "dipole_and_polarisability": "ωB97M-V without its VV10 term, in PySCF, with all electrons in x2c-TZVPPall and diffuse functions. The polarisability is the electronic part alone, from the dipole in small static fields."}, "checks_against_measurements": ["On 13 measured peak cross sections of main-group molecules (etchants, CO2 and halides of Si, Ga, Ge and Sn), BEB on Hartree–Fock's levels is off by a mean of 1.54 Å² (20.6%), and it misses the limits that were set beforehand (20% in values, 50% in their differences, and 85% of those with the right sign). Its mean signed error is -9.8%, and its largest is 3.71 Å². Its differences between related molecules are 38% off, and 10 of the 11 that are clearly not zero have the right sign. On those 13, BEB on G₀W₀'s levels is off by 22.7%, and misses the limits too. On 7 more (alcohols, oxides of nitrogen and C2H2), which are too few to judge, the two are off by 12.5% and 20.6%, or 16.1% and 19.5% with a rough value for SiMe4.", "The rates, and the cross sections away from the peak, aren't checked.", "On 240 measured photoelectron bands up to 20 eV, of 50 small closed-shell molecules with no metal (matched in order), G₀W₀ is off by a mean of 0.24 eV (1.6%) and at most 1.0 eV, which passes the limit of 3% that was set beforehand. On 58 measured first bands of closed shells, many with heavy atoms, G₀W₀ is off by a mean of 0.15 eV (1.3%) and at most 0.5 eV, which passes the limit of 3% that was set beforehand. Radicals' aren't checked.", "On 16 measured polarisabilities (of hydrides, halides, three metallocenes and OsO4), ωB97M-V is off by a mean of 0.31 Å³ (3.6%), which passes the limit of 6% that was set beforehand, as do its trends. It had no case like this one, so this counts as unchecked."], "doubts": ["Some of these results are doubtful; see the notes after them."], "vertical_ionisation_energy_eV": {"ωB97M-V": 13.19, "PBE0-D3(BJ)": 12.9, "r²SCAN-D4": 12.44, "B2GP-PLYP-D3(BJ)": 13.42, "CCSD(T)": 13.7}, "Hartree–Fock_orbitals_[binding_eV,kinetic_eV,electrons]": [[15.2, 69.4, 2, "moved to the ionisation energy"], [15.9, 91.1, 2], [16.4, 87.1, 4], [17.1, 83.7, 4], [19.3, 70.3, 4], [19.5, 61.6, 2], [20.7, 43.8, 4], [21.6, 71.6, 2], [34.6, 50.5, 2], [42.2, 105.0, 4], [43.4, 97.6, 2], [209.8, 296.9, 2], [426.2, 601.8, 2], [714.4, 1013.3, 6]], "BEB_cross_section_Å²": {"15 eV": 0.0759, "20 eV": 0.687, "30 eV": 2.86, "50 eV": 5.34, "70 eV": 6.42, "100 eV": 6.92, "200 eV": 6.34, "500 eV": 4.17, "1000 eV": 2.65}, "its_peak": {"eV": 112, "Å²": 6.95}, "BEB_rate_coefficient_for_Maxwellian_electrons_m³_per_s": {"kT = 2 eV": {"value": 1.6e-17, "with_the_methods'_highest_and_lowest_ionisation_energies": [1.3e-17, 2.1e-17]}, "kT = 3 eV": {"value": 2.6e-16, "with_the_methods'_highest_and_lowest_ionisation_energies": [2.4e-16, 3e-16]}, "kT = 5 eV": {"value": 3.1e-15, "with_the_methods'_highest_and_lowest_ionisation_energies": [3e-15, 3.4e-15]}, "kT = 10 eV": {"value": 2.7e-14, "with_the_methods'_highest_and_lowest_ionisation_energies": [2.6e-14, 2.8e-14]}}, "on_G₀W₀'s_levels": {"G₀W₀_levels_[binding_eV,kinetic_eV,electrons,make-up]": [[13.8, 76.0, 2, "60% F 2p, 34% N 2p"], [13.9, 93.1, 2, "100% F 2p"], [14.4, 88.3, 4, "98% F 2p"], [15.1, 84.5, 4, "99% F 2p"], [17.5, 76.1, 4, "83% F 2p"], [17.8, 61.1, 2, "58% F 2p, 23% N 2p"], [19.6, 67.9, 2, "53% F 2p, 23% N 2p"], [19.7, 39.3, 4, "63% N 2p, 27% H 1s"], [30.9, 51.7, 2, "60% N 2s, 30% H 1s"], [36.2, 105.7, 4, "85% F 2s"], [37.4, 96.6, 2, "78% F 2s"], [189.1, 296.5, 2, "99% B 1s", "DFT's"], [394.7, 601.3, 2, "100% N 1s", "DFT's"], [672.6, 1012.8, 6, "100% F 1s", "DFT's"]], "BEB_cross_section_Å²": {"15 eV": 0.108, "20 eV": 1.17, "30 eV": 3.69, "50 eV": 6.44, "70 eV": 7.56, "100 eV": 8.02, "200 eV": 7.22, "500 eV": 4.7, "1000 eV": 2.97}, "its_peak": {"eV": 106, "Å²": 8.03}, "BEB_rate_coefficient_for_Maxwellian_electrons_m³_per_s": {"kT = 2 eV": 2.6e-17, "kT = 3 eV": 4.1e-16, "kT = 5 eV": 4.5e-15, "kT = 10 eV": 3.5e-14}, "agreement": "Its first level, at 13.76 eV, is 4% above ωB97M-V's vertical ionisation energy. Its peak is 16% above that on Hartree–Fock's levels, and its rate at kT = 3 eV is 59% above theirs."}, "in_ωB97M-V": {"dipole_moment_D": 6.08, "mean_polarisability_Å³": 4.18}, "atoms_in_ωB97X-D3(BJ)_Å": "B 0.000 0.000 0.000; F 0.168 -1.327 0.321; F -1.254 0.314 -0.469; F 0.487 0.876 0.942; N 1.008 0.231 -1.329; H 0.961 1.199 -1.635; H 1.967 0.011 -1.078; H 0.720 -0.372 -2.094", "notes_on_the_results": {"doubts": ["ωB97M-V is 0.51 eV from CCSD(T) for the vertical ionisation energy, so the main value is unsure."]}, "run_times": ["ωB97X-D3(BJ) relaxations of a neutral species, with its vibrations, and its single points in four functionals and with spin–orbit coupling, and its ions at that structure, its Hartree–Fock orbitals and its dipole in small fields, in PySCF (8 atoms): 385 s on 4 vCPUs (Intel Xeon).", "ωB97X-D3(BJ) single points of a neutral and its cation, with the neutral's Hartree–Fock orbitals and G0W0 levels, in PySCF (8 atoms): 36 s on 4 vCPUs (AMD EPYC)."]}